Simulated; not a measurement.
{"formula": "LaCrO4", "space_group": "I4_1/amd", "property": "altermagnetism and spin splitting", "method": {"name": "r²SCAN+U (U = 1 eV on Cr)", "program": "dft", "known_error": "Its classing of a given order agreed with a second analysis for all 137 antiferromagnets in our tests, so it is as sure as the calculated order and structure."}, "notes": ["The remaining notes are on the crystal's structure and ground state.", "r²SCAN+U can choose the wrong magnetic order, or give one to a crystal that really has none."], "structure": {"origin_choice": 2, "cell": {"a": 7.437, "c": 6.504}, "sites": [["La", "4a", 0, 0.75, 0.125], ["Cr", "4b", 0, 0.25, 0.375], ["O", "16h", 0, 0.0756, 0.2065]], "relaxed_in": "r²SCAN+U (U = 1 eV on Cr)", "starting_structure": "a guess, made by putting other elements into another crystal's structure, and relaxing or resizing it with learned potentials"}, "values": {"is_altermagnet": false, "largest_spin_moment_within_a_sphere_μB": 0.75}, "ground_state": {"method": "r²SCAN+U", "program": "dft", "energy_above_hull_meV_per_atom": 2, "magnetic_order": "antiferromagnetic"}, "notes_on_the_results": {"notes": ["In the calculated order, spins are opposed in all of the Cr–Cr pairs at 4.06 Å. The real crystal's pattern can be another.", "It isn't an altermagnet, since an inversion takes one spin's atoms to the other's, which makes the two spins' bands the same at every k-point. None of the orders that were searched is one.", "The remaining notes are on the crystal's structure and ground state.", "In our tests on oxides of tetravalent or pentavalent Cr, so narrow a gap in r²SCAN with a U was typically a quarter of HSE06's. So it may be several times too narrow, though the only one that we could set against measurement was too wide."]}}